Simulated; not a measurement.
{"formula": "Al3Np(BO3)4", "space_group": "C2", "property": "refractive index and optical absorption", "method": {"name": "r²SCAN by independent particles, moved to HSE06's gap, without excitons, local fields, phonons or spin–orbit coupling", "program": "dft", "known_error": "We have no test on magnets, and in our tests on 54 other crystals with direct gaps over 1.2 eV, it missed the refractive index measured below the gap by 3% on average."}, "notes": ["Spin–orbit coupling, which is left out, splits a partly filled f shell, and may change the gap and this spectrum markedly.", "The onsets share the error of HSE06's gap. We have no test on such magnets, and in our tests on four magnetic dioxides of actinides HSE06 missed the measured gap by 0.3 eV on average.", "Coordinates of k are in the reciprocal axes of the conventional cell.", "The remaining notes are on the crystal's structure and ground state.", "A partly filled 5f shell has several states in r²SCAN, and a calculation can end in one that is up to 0.1 eV per atom above the lowest, with another gap and another ranking of the magnetic orders. An order of the 5f electrons can distort a crystal far more here than it really does: in our tests it strained a cubic one by 3.5%.", "The ground state's moments on neptunium are the spins alone, without the orbital moments that spin–orbit coupling brings. The real moments on neptunium, and their order, may be quite different, or they may vanish.", "r²SCAN puts the filled 5f levels of neptunium too high and the empty ones too low, so the real gap may be much wider than r²SCAN's, as it was by 1.5 to 2 eV in our tests of three dioxides.", "With spin–orbit coupling a gap in r²SCAN is usually too narrow, so it needn't be nearer the real one than the gap without.", "r²SCAN can choose the wrong magnetic order, or give one to a crystal that really has none."], "caution": "Some of these results are doubtful; see the notes after them.", "values": {"refractive_index_at_long_wavelengths": 1.74, "electronic_permittivity": 3.03, "refractive_index_at_589_nm": 1.76, "refractive_index_at_589_nm_by_polarisation": {"at 47° from a": 1.71, "at 24° from c": 1.77, "along b": 1.79}, "birefringence_at_long_wavelengths": 0.073, "birefringence_at_589_nm": 0.078, "abbe_number": 65, "onset_of_direct_absorption_at_1_per_μm_eV": 3.89, "onset_above_band_gap_eV": 0.02, "onset_of_direct_absorption_at_10_per_μm_eV": 8.53, "direct_absorption_at_589_nm_per_μm": 0, "efficiency_of_an_ideal_solar_cell_0.5_μm_thick_by_direct_absorption_percent": 0.1}, "structure": {"cell": {"a": 7.197, "b": 9.427, "c": 5.917, "beta": 112.94}, "sites": [["Al", "2a", 0, 0, 0], ["Al", "4c", 0.2241, 0.3318, 0.5622], ["Np", "2a", 0, 0.54, 0], ["B", "2b", 0, 0.056, 0.5], ["B", "2b", 0, 0.6141, 0.5], ["B", "4c", 0.2242, 0.2729, 0.0621], ["O", "2b", 0, 0.2034, 0.5], ["O", "2b", 0, 0.466, 0.5], ["O", "4c", 0.074, 0.9814, 0.35], ["O", "4c", 0.0948, 0.6825, 0.3717], ["O", "4c", 0.1802, 0.344, 0.2353], ["O", "4c", 0.1973, 0.1313, 0.0233], ["O", "4c", 0.2103, 0.8542, 0.0889]], "relaxed_in": "r²SCAN", "starting_structure": "a calculated one from the Alexandria database"}, "ground_state": {"method": "r²SCAN", "program": "dft", "energy_above_hull_meV_per_atom": 0, "magnetic_order": "ferromagnetic", "kind_of_order_is_decided_in_this_method": false}, "notes_on_the_results": {"notes": ["Every transition is moved up by 1.95 eV, which makes the least direct gap 3.88 eV, as in HSE06. That is also its band gap.", "The transition across r²SCAN's least direct gap, at the zone-boundary point k = (0.5, 0.5, −0.5), is forbidden or nearly so: its Kane energy 2|p|²/m is under 0.01 eV. No transition at that point up to 3.0 eV higher has a mean Kane energy of 1 eV.", "Some polarisation reaches 1 per μm at 3.88 eV, and at 4.08 eV all of them do, a spread of 0.20 eV. The first polarisation lies at 6° from c and the last nearly perpendicular to the bc plane, 78° apart. In between, the strongest absorption falls back to 0.93 per μm, at 3.98 eV.", "Up to 11 eV, the mean ε₂, smoothed by 0.1 eV, has peaks of 0.51 at 5.5 eV and 0.43 at 6.5 eV.", "The shift exceeds the gap that it corrects, so the strength of the absorption near the edge is uncertain. Where that absorption is strong, the index is uncertain too, even at long wavelengths. In a magnet one shift for all transitions is crude, and those within an ion's own shell, which colour many such crystals, are missing. With Np, spin–orbit coupling could lower the edge by anything from almost nothing to about 1.2 eV, and no value from this spectrum is corrected for that. If p, d or f levels of Np form a band edge, spin–orbit coupling mixes them, which can brighten a weak or forbidden transition, though not one that parity forbids, and can shrink the spread between polarisations. r²SCAN misplaces the f levels of Np, so the transitions from or to them are unreliable.", "The remaining notes are on the crystal's structure and ground state.", "The crystal's relaxation began in space group R32 with 20 atoms in the primitive cell, and didn't keep that symmetry.", "The magnetic order is undecided, since the lowest states are too close to rank with confidence.", "The gap depends on the order: in r²SCAN and on the same k-points, another state, with opposed spins and no net moment, has a gap that is 0.06 eV wider."]}, "run_times": {"this_property": ["HSE06 single point with band energies, 2 runs (20 atoms, 45 k-points, bands at 5 k-points, spin-polarised): 4.3 to 4.4 min each on 16 vCPUs (Intel Xeon).", "PBEsol+U single point, 2 runs (20 atoms, 18 k-points, spin-polarised): 18 to 42 s each on 4 vCPUs (Intel Xeon).", "PBEsol+U search for the lowest filling of the orbitals (20 atoms, 18 k-points, spin-polarised, light settings): 65 s on 4 vCPUs (Intel Xeon).", "r²SCAN single point with independent-particle optics, 2 runs (20 atoms, 245 k-points, spin-polarised): 53 s (1 k-point for the optics, 39 empty bands) and 18 min (59 empty bands, k·p interpolation between the k-points) on 16 vCPUs (Intel Xeon).", "Together these used 7.6 vCPU-hours."]}}